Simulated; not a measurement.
{"formula": "Ti2NbPt9", "space_group": "P4/mmm", "property": "orbital make-up of the electronic states", "method": {"name": "r²SCAN, with Löwdin's projections of the states", "program": "our DFT code", "known_error": "In our tests on 61 crystals, our DFT code and VASP agreed within 0.05 eV on a centre and 1 point on a share nine times in ten, but another choice of orbitals often changes a share by 10 to 60% of itself, and typically moves a centre by 0.1 eV, or by 0.3 for an early metal's d and 0.7 for a metal's p."}, "notes": ["Our DFT code projects the states on free atoms' orbitals, made orthogonal by Löwdin's method, and our own script averages over energy, so counts and shares are approximate.", "A shell's centre is the mean energy of the middle 80% of its filled states, over all its element's atoms, and its marks are the means around their 10% and 90% points. Its count includes its share of the bonds, so a formally empty shell has one too.", "Energies are from the Fermi level, and states are counted down to −12 eV, or −17 for Ti 3d and Nb 4d. A shell may have gaps between its marks, so its centre is a mean and needn't be a level. Weight in a distant band can pull a mark far out, and the centre too.", "Densities of states are of both spins, and are converged to about 5%, except beside narrow peaks and in dips. Those at the Fermi level are averaged over about 0.1 eV, so beside a steep edge they take in its tail.", "The rest of the states lies in shells that aren't named, such as most elements' outer s, or in no orbital, as between the atoms. Most metals' empty p shells aren't projected on, so their neighbours' counts and shares take in part of that weight.", "These states are calculated without spin–orbit coupling, which would split Pt 5d."], "caution": "The crystal's structure or ground state is in some doubt; see the notes after the results.", "values": {"filled_shells": {"Ti 3d": {"electrons_per_atom": 2.7, "centre_eV": -3.54, "lower_mark_eV": -6.6, "upper_mark_eV": -0.9}, "Nb 4d": {"electrons_per_atom": 4.1, "centre_eV": -4.24, "lower_mark_eV": -7.2, "upper_mark_eV": -0.9}, "Pt 5d": {"electrons_per_atom": 8.9, "centre_eV": -4.35, "lower_mark_eV": -6.7, "upper_mark_eV": -1.8}}, "states_at_the_fermi_level_per_eV_per_atom": 0.66, "mean_states_per_eV_per_atom_in_ranges_from_the_fermi_level": {"−1.5 to 0 eV": 0.43, "−0.3 to 0 eV": 0.34, "0 to 0.3 eV": 1.32, "0 to 1.5 eV": 1.39}, "shares_at_the_fermi_level_percent": {"Ti 3d": 38, "Pt 5d": 28, "Nb 4d": 26, "the rest": 8}, "states_at_the_fermi_level_per_eV_per_atom_of_its_element": {"Ti 3d": 1.49, "Nb 4d": 2.06, "Pt 5d": 0.25}}, "structure": {"cell": {"a": 3.937, "c": 11.833}, "sites": [["Ti", "2g", 0, 0, 0.3369], ["Nb", "1a", 0, 0, 0], ["Pt", "1c", 0.5, 0.5, 0], ["Pt", "2e", 0, 0.5, 0.5], ["Pt", "2h", 0.5, 0.5, 0.334], ["Pt", "4i", 0, 0.5, 0.1683]], "relaxed_in": "r²SCAN", "starting_structure": "a calculated one from the Alexandria database"}, "ground_state": {"method": "r²SCAN", "program": "our DFT code", "energy_above_hull_meV_per_atom": 55, "magnetic_order": "antiferromagnetic", "kind_of_order_is_decided_in_this_method": false}, "notes_on_the_results": {"notes": ["Within 1.5 eV of the Fermi level the density of states, per eV and atom and averaged over about 0.1 eV, is highest (1.95) at +0.35 eV. It stays above half of that from +0.08 to +1.18 eV. Within 1.5 eV of the Fermi level it is lowest (0.22) at −0.25 eV.", "The remaining notes are on the crystal's structure and ground state.", "The magnetic order is undecided, since the lowest states are too close to rank with confidence. Only some starts reach its moments, and DFT often gives such a metal moments that the real one lacks, so this one's may not be real."]}, "run_times": {"this_property": ["Our DFT code, r²SCAN single point with density of states (24 atoms, 7×7×7 k-mesh, 12×12×12 k-mesh for the density of states, spin-polarised): 3.4 min on 16 vCPUs (AMD EPYC)."]}}